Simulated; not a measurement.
{"series": "Guests making the same hops into vacancies of amorphous Hf₄₁Si₁₁N₄₈, in which only the guest changes", "guest": "Ir", "host": "amorphous Hf₄₁Si₁₁N₄₈", "what": "One Ir atom on a site of Hf, hopping into a vacancy of that site's element beside it. A real glass needn't diffuse by vacancies, which can close up, above all when it's warm.", "method": "Plane-wave PAW DFT in our DFT code, in neutral cells at the host's own lattice, with a Gaussian smearing of 0.1 eV and no vibrational terms. r²SCAN relaxed the atoms to about 0.025 eV/Å, and ran climbing-image elastic bands to 0.06, at the one k-point (¼, ¼, ¼) and without the program's default test that a top has only one unstable direction. Its energies are single points with a search for lower electronic states, on a shifted 2×2×2 mesh, with a smooth cutoff centred on 570 eV, and are extrapolated to no smearing. PBEsol and RPBE have the same structures, scaled to the host's volume in that functional, with no relaxation or search of their own, so a very low barrier can come out negative. They start from r²SCAN's state, or for a foreign guest from V to Ni afresh, with a moment on it.", "search": "The learned potential PET-MAD-S 1.6 tried 24 random vacancies, each with up to three of its nearest like atoms. 21 stayed open at both ends of a hop with a barrier, and each took its easiest such hop. r²SCAN ran 12 of them for the host's own atom, and these are among those that it confirmed. So they aren't a fair sample of all its sites, and probably favour that atom over a guest. A guest starts from that atom's band. The potential also relaxed three bowed paths for it, and r²SCAN ran the lowest that went another way, if that was about as low. Other neighbours' hops, and the vacancy's way back round the guest, weren't tried.", "definitions": "The substitution energy is that of exchanging a host atom for the guest, with both elements as reservoirs. It and the binding count from any lower state to which the host relaxed once its atom was put back (host_settled_by_eV). A vacancy's formation energy is against its own element too. The binding is positive where the guest makes the vacancy cheaper to form. The barrier is the path's top over its start. The activation over the host's own atom is the guest's barrier, less that atom's on the same hop and less the binding. An element's reference is its crystal, relaxed in each functional: face-centred cubic Ir; hexagonal close-packed Hf. A rate is (kT/h) exp(−barrier/kT), with that prefactor assumed, for a guest that is already at the start. It ignores the hop back, and so is no rate of diffusion. Neighbours lie within 0.45 Å of the sum of the two covalent radii. Charges and volumes are Bader's, and are null where the program warned of unstable basins at or beside the guest, and for Be, whose charges proved erratic. Moments are Hirshfeld's, and in a host that is otherwise no magnet a small one on the cell alone may be an artefact. atoms_near lists those within 3.6 Å of the guest, by their x, y and z from it in Å. band is at the one k-point, and gives each image's distance of the guest from its start in Å, and its energy in eV. Of the other bands, an unfinished one was usually stopped as too high, so its top is no saddle, and one to no well ends under 0.05 eV below its top. band's_warnings are the program's own codes. estimated_change_at_a_relaxed_volume_eV comes from the pressures and the bulk modulus, and isn't included in any value.", "lab_check": "This sort of host hasn't been checked. In metallic glasses, changes between guests in the main method's mean activation over the host's own atom missed those in measured activation energies of diffusion by 105% of their size.", "known_errors": "Sites differ, and one guest's barriers in one host scatter by a median 60% of their mean. A missed path leaves a barrier too high. Twice as many bowed paths from another seed moved 48 barriers by a mean of 0.000 eV (0.0% of their mean size). Going from the one k-point to the mesh moved 1309 barriers of voids and vacancies by a mean of 0.05 eV (5% of their mean size), and a 3×3×3 mesh then moved 16 voids' barriers by a mean of 0.02 eV (1% of their mean size). VASP's r²SCAN, on the same structures, differed from 23 barriers by a mean of 0.005 eV (0.5% of their mean size). The test of a top's order left 13 voids' barriers unchanged, 12 of them in metallic glasses. Three more, in trial cells of nitrides, gave no comparison, as the repeat found a lower start. No larger cell was tried.", "the_host": {"cells": "3 periodic cells with no surface, chosen from four or five for a low energy and no strong Bragg peak, though so small a cell can be partly ordered or demixed. Learned potentials quenched them from the melt (NEP89, under 1 GPa, at about 600 K/ps; PET-MAD-S 1.6 at about 300 K/ps), with springs to keep hot anions from pairing. The learned PET-MAD-S 1.6 annealed each briefly and kept whichever of 430 or more local disturbances, swaps of unlike atoms among them, lowered it, and r²SCAN relaxed it to about zero stress. Such a glass can still settle further, and a deposited film can be more porous, less pure or crystalline.", "atoms_in_a_cell": {"Hf": 46, "N": 54, "Si": 12}, "in_r²SCAN_without_spin": {"density_g_cm3": 9.89, "one_cell's_rough_bulk_modulus_GPa": 170, "states_at_the_Fermi_level_per_eV_and_atom": 0.15, "mean_Bader_charges_e": {"Hf": 2.19, "N": -1.85, "Si": -0.09}}}, "over_the_hops": {"on_Hf_sites": {"substitution_energy_eV": {"count": 4, "mean": {"r²SCAN": 2.66, "PBEsol": 2.99, "RPBE": 2.43}, "r²SCAN's_range": [2.25, 2.87], "r²SCAN's_standard_error": 0.14, "methods'_agreement_beyond_0.05_eV": {"on_each_member's_sign": {"agree": 4, "disagree": 0}, "on_each_pair's_order": {"agree": 3, "disagree": 2, "too_close_to_tell": 1}}}, "activation_over_the_host's_own_atom_eV": {"count": 1, "mean": {"r²SCAN": -0.18, "PBEsol": -0.07, "RPBE": -0.31}, "methods'_agreement_beyond_0.05_eV": {"on_each_member's_sign": {"agree": 1, "disagree": 0}}}}}, "hops": [{"hop": 1, "cell": 1, "between_sites_of": "Hf", "left_the_site": "With no vacancy beside it, the guest slid 1.5 Å off the site.", "no_binding": "The guest's places with and without the vacancy are 1.8 Å apart, so the difference between two sites might count as binding.", "doubts": ["At the start, the guest lies over 1 Å from its place in the hop of the host's own atom."], "substitution_energy_eV": {"r²SCAN": 2.68, "PBEsol": 3.22, "RPBE": 2.53}, "barrier_of_the_host's_own_atom_eV": {"r²SCAN": 1.2, "PBEsol": 1.19, "RPBE": 1.15}, "vacancy's_formation_energy_with_no_guest_eV": {"r²SCAN": 2.81, "PBEsol": 3.36, "RPBE": 2.31}, "in_r²SCAN": {"with_no_vacancy": {"distance_from_the_site_Å": 1.5, "neighbours": {"Hf": {"count": 5, "shortest_Å": 2.57, "mean_Å": 3.03}, "N": {"count": 2, "shortest_Å": 2.06, "mean_Å": 2.18}, "Si": {"count": 2, "shortest_Å": 2.32, "mean_Å": 2.34}}, "charge_e": -1.09, "volume_Å³": 22.0, "moment_μB": 0.0, "cell's_moment_μB": 0.6}, "at_the_start": {"neighbours": {"Hf": {"count": 4, "shortest_Å": 2.84, "mean_Å": 2.89}, "N": {"count": 2, "shortest_Å": 2.18, "mean_Å": 2.21}, "Si": {"count": 2, "shortest_Å": 2.3, "mean_Å": 2.35}}, "charge_e": -1.0, "volume_Å³": 22.8, "moment_μB": 0.0, "atoms_near": "N 1.96 -0.74 -0.60; N -0.02 1.75 -1.41; Si -2.22 0.00 0.60; Si 1.32 -1.94 0.51; Hf 0.98 -1.46 -2.23; Hf -1.53 -2.32 -0.77; Hf -1.40 0.55 -2.47; Hf -0.77 -1.40 2.49; N 1.43 0.22 2.67; N 0.55 -3.13 -0.48; Si -0.25 3.32 -0.71; N -1.30 -1.82 -2.75"}, "at_the_top": {"neighbours": {"Hf": {"count": 6, "shortest_Å": 2.93, "mean_Å": 3.26}, "N": {"count": 5, "shortest_Å": 2.05, "mean_Å": 2.17}, "Si": {"count": 1, "shortest_Å": 2.83, "mean_Å": 2.83}}, "charge_e": 0.82, "volume_Å³": 17.0, "moment_μB": 0.5, "cell's_moment_μB": 0.9, "moment's_size_in_each_method_μB": {"r²SCAN": 0.5, "PBEsol": 0.0, "RPBE": 0.4}, "atoms_near": "N -0.24 -2.01 0.34; N -1.95 0.35 -0.80; N 1.68 -0.40 1.26; N -0.73 1.66 1.15; N 0.54 1.80 -1.49; Si -2.19 1.80 0.11; N 1.59 -0.79 -2.22; Hf -1.00 0.66 -2.67; Hf 0.69 2.89 0.27; Hf 1.88 -2.46 1.00; Hf -1.04 -2.92 -1.38; Hf 3.22 0.87 1.04; N -1.44 -1.44 -2.85; Hf 1.14 -0.22 3.31"}, "moving_most_across_the_top": "the guest", "at_the_end": {"neighbours": {"Hf": {"count": 6, "shortest_Å": 2.88, "mean_Å": 3.22}, "N": {"count": 6, "shortest_Å": 2.15, "mean_Å": 2.2}, "Si": {"count": 1, "shortest_Å": 2.91, "mean_Å": 2.91}}, "charge_e": 0.97, "volume_Å³": 15.3, "moment_μB": 0.0}, "jump_Å": 2.96, "neighbours_left_behind": 5, "other_atoms_that_moved_over_1_Å": [], "band": [[0.0, 0.0], [0.3, 0.04], [0.4, 0.27], [0.7, 1.08], [1.1, 1.59], [1.6, 2.0], [1.9, 1.88], [2.1, 1.9], [2.3, 1.77], [2.7, 2.27], [3.0, 2.04]], "other_bands'_tops_eV": ["2.29"], "moved_with_spin": false, "rise_in_the_cell's_pressure_from_start_to_top_GPa": -1.42, "estimated_change_at_a_relaxed_volume_eV": {"barrier": 0.06}}}, {"hop": 2, "cell": 1, "between_sites_of": "Hf", "doubts": ["Some of these results are doubtful; see the notes after them."], "substitution_energy_eV": {"r²SCAN": 2.25, "PBEsol": 2.63, "RPBE": 2.11}, "activation_over_the_host's_own_atom_eV": {"r²SCAN": -0.18, "PBEsol": -0.07, "RPBE": -0.31}, "barrier_of_the_host's_own_atom_eV": {"r²SCAN": 1.35, "PBEsol": 1.35, "RPBE": 1.36}, "vacancy's_formation_energy_with_no_guest_eV": {"r²SCAN": 2.23, "PBEsol": 2.63, "RPBE": 1.91}, "in_r²SCAN": {"with_no_vacancy": {"distance_from_the_site_Å": 0.5, "neighbours": {"Hf": {"count": 8, "shortest_Å": 2.66, "mean_Å": 3.2}, "N": {"count": 2, "shortest_Å": 2.17, "mean_Å": 2.21}, "Si": {"count": 2, "shortest_Å": 2.52, "mean_Å": 2.52}}, "charge_e": -0.58, "volume_Å³": 21.5, "moment_μB": 0.0}, "at_the_start": {"neighbours": {"Hf": {"count": 6, "shortest_Å": 2.82, "mean_Å": 3.03}, "N": {"count": 2, "shortest_Å": 2.14, "mean_Å": 2.17}, "Si": {"count": 2, "shortest_Å": 2.58, "mean_Å": 2.6}}, "charge_e": -0.44, "volume_Å³": 22.3, "moment_μB": 0.0, "atoms_near": "N 1.91 -0.14 0.95; N -1.75 0.85 -1.04; Si 0.94 -1.43 -1.93; Si -1.14 1.46 1.85; N 0.80 2.53 -0.65; Hf 2.31 0.87 -1.36; Hf 1.76 -2.21 0.48; Hf -0.56 0.56 -2.77; Hf 1.59 2.10 1.37; N -2.87 -1.08 0.68; Hf -1.25 2.91 -0.48; Hf -2.95 -1.21 -1.30"}, "at_the_top": {"neighbours": {"Hf": {"count": 6, "shortest_Å": 2.69, "mean_Å": 3.15}, "N": {"count": 1, "shortest_Å": 2.34, "mean_Å": 2.34}, "Si": {"count": 2, "shortest_Å": 2.33, "mean_Å": 2.52}}, "charge_e": -0.88, "volume_Å³": 24.2, "moment_μB": 0.0, "atoms_near": "Si -1.19 1.69 1.07; N 2.31 -0.35 0.01; Hf 1.95 1.82 0.40; Si 0.60 -1.42 -2.24; N -2.59 -1.09 -0.41; Hf -2.07 -1.03 1.77; N 1.14 2.11 -1.71; N -1.65 0.88 -2.36; Hf -0.84 2.77 -1.46; N -0.41 -1.51 2.85; Hf -3.07 0.94 -0.64; Hf 2.19 -2.40 -0.46; Hf 2.60 0.56 -2.29"}, "moving_most_across_the_top": "the guest", "at_the_end": {"neighbours": {"Hf": {"count": 7, "shortest_Å": 2.66, "mean_Å": 3.17}, "N": {"count": 3, "shortest_Å": 2.11, "mean_Å": 2.17}, "Si": {"count": 2, "shortest_Å": 2.38, "mean_Å": 2.67}}, "charge_e": -0.29, "volume_Å³": 20.7, "moment_μB": 0.0}, "jump_Å": 3.89, "neighbours_left_behind": 8, "other_atoms_that_moved_over_1_Å": ["Si 1.0"], "band": [[0.0, 0.0], [0.6, 0.34], [0.9, 0.33], [1.1, 0.82], [1.5, 0.71], [1.8, 0.59], [2.7, -1.08], [2.7, -1.11], [2.9, -0.39], [3.5, 0.11], [3.9, -0.24]], "band's_warnings": ["neb_end_point"], "other_bands'_tops_eV": ["0.84"], "moved_with_spin": false, "rise_in_the_cell's_pressure_from_start_to_top_GPa": -0.21, "estimated_change_at_a_relaxed_volume_eV": {"barrier": 0.0}}, "notes_on_the_results": {"doubts": ["Between its ends the band dips 0.9 eV below both, so the barrier isn't that of leaving the lowest state on the way."]}}, {"hop": 3, "cell": 2, "between_sites_of": "Hf", "no_binding": "The guest's places with and without the vacancy are 1.4 Å apart, so the difference between two sites might count as binding.", "doubts": ["Some of these results are doubtful; see the notes after them."], "substitution_energy_eV": {"r²SCAN": 2.83, "PBEsol": 3.03, "RPBE": 2.44}, "barrier_of_the_host's_own_atom_eV": {"r²SCAN": 2.84, "PBEsol": 2.73, "RPBE": 2.54}, "in_r²SCAN": {"with_no_vacancy": {"distance_from_the_site_Å": 0.9, "neighbours": {"Hf": {"count": 6, "shortest_Å": 2.92, "mean_Å": 3.19}, "N": {"count": 2, "shortest_Å": 2.28, "mean_Å": 2.31}, "Si": {"count": 2, "shortest_Å": 2.34, "mean_Å": 2.34}}, "charge_e": -1.14, "volume_Å³": 24.2, "moment_μB": 0.0}, "at_the_start": {"neighbours": {"Hf": {"count": 5, "shortest_Å": 2.83, "mean_Å": 3.25}, "N": {"count": 4, "shortest_Å": 2.02, "mean_Å": 2.15}, "Si": {"count": 1, "shortest_Å": 2.34, "mean_Å": 2.34}}, "charge_e": 0.18, "volume_Å³": 20.3, "moment_μB": 0.1, "cell's_moment_μB": 0.6, "atoms_near": "N 0.09 -1.85 0.82; N -1.97 0.22 0.64; N 1.82 -0.55 -1.14; N -0.17 1.77 -1.45; Si 0.48 1.44 1.79; Hf 0.73 0.48 -2.69; Hf 2.19 -1.98 0.40; Hf 0.94 3.07 -0.49"}, "at_the_top": {"neighbours": {"Hf": {"count": 5, "shortest_Å": 2.97, "mean_Å": 3.27}, "N": {"count": 2, "shortest_Å": 1.89, "mean_Å": 1.92}, "Si": {"count": 1, "shortest_Å": 2.31, "mean_Å": 2.31}}, "charge_e": -0.01, "volume_Å³": 24.2, "moment_μB": 0.3, "cell's_moment_μB": 0.6, "moment's_size_in_each_method_μB": {"r²SCAN": 0.3, "PBEsol": 0.0, "RPBE": 0.2}, "atoms_near": "N -1.74 -0.30 0.67; N 0.45 1.20 -1.47; Si 1.17 0.81 1.82; N 0.57 -2.52 0.86; Hf 1.36 -0.23 -2.63; Hf 1.57 2.50 -0.43; N 2.52 -1.24 -1.22; Hf -2.01 0.16 2.60; Hf -2.82 -2.09 0.52; Hf 2.51 -2.52 0.38"}, "moving_most_across_the_top": "the guest", "at_the_end": {"neighbours": {"Hf": {"count": 3, "shortest_Å": 2.8, "mean_Å": 2.92}, "N": {"count": 4, "shortest_Å": 2.07, "mean_Å": 2.16}, "Si": {"count": 1, "shortest_Å": 2.48, "mean_Å": 2.48}}, "charge_e": 0.34, "volume_Å³": 18.3, "moment_μB": 0.2, "cell's_moment_μB": 0.8}, "jump_Å": 2.83, "neighbours_left_behind": 5, "other_atoms_that_moved_over_1_Å": [], "band": [[0.0, 0.0], [0.9, 1.01], [1.6, 0.0], [1.6, -0.54], [1.8, 0.17], [2.7, -0.52], [2.9, -0.57], [2.9, -1.1], [2.9, -1.0], [2.8, -0.05], [2.8, 0.77]], "band's_warnings": ["neb_end_point"], "other_bands'_tops_eV": ["1.03"], "moved_with_spin": false, "rise_in_the_cell's_pressure_from_start_to_top_GPa": 0.81, "estimated_change_at_a_relaxed_volume_eV": {"barrier": -0.02}}, "notes_on_the_results": {"doubts": ["Between its ends the band dips 1.1 eV below both, so the barrier isn't that of leaving the lowest state on the way."]}}, {"hop": 4, "cell": 3, "between_sites_of": "Hf", "no_binding": "The guest's places with and without the vacancy are 1.3 Å apart, so the difference between two sites might count as binding.", "substitution_energy_eV": {"r²SCAN": 2.87, "PBEsol": 3.09, "RPBE": 2.64}, "barrier_of_the_host's_own_atom_eV": {"r²SCAN": 1.84, "PBEsol": 1.82, "RPBE": 1.55}, "vacancy's_formation_energy_with_no_guest_eV": {"r²SCAN": 2.15, "PBEsol": 2.54, "RPBE": 1.77}, "in_r²SCAN": {"with_no_vacancy": {"distance_from_the_site_Å": 0.9, "neighbours": {"Hf": {"count": 7, "shortest_Å": 2.72, "mean_Å": 3.11}, "N": {"count": 4, "shortest_Å": 2.03, "mean_Å": 2.14}}, "charge_e": 0.18, "volume_Å³": 19.7, "moment_μB": 0.0, "cell's_moment_μB": 0.3}, "at_the_start": {"neighbours": {"Hf": {"count": 6, "shortest_Å": 2.72, "mean_Å": 3.12}, "N": {"count": 6, "shortest_Å": 2.07, "mean_Å": 2.19}}, "charge_e": 0.99, "volume_Å³": 14.8, "moment_μB": 0.0, "atoms_near": "N 1.87 -0.12 0.89; N 0.60 -1.75 -1.03; N 0.32 0.89 -1.97; N -0.58 -1.38 1.64; N -0.04 1.76 1.38; N -2.15 0.43 -0.70; Hf 0.61 0.11 2.64; Hf -1.97 2.08 0.71; Hf 1.88 -0.56 -2.31; Hf 2.08 -2.18 0.44; N -1.96 -2.68 -0.77; Hf -1.75 0.85 -2.82; Hf -2.60 -1.12 2.13"}, "at_the_top": {"neighbours": {"Hf": {"count": 5, "shortest_Å": 2.78, "mean_Å": 3.02}, "N": {"count": 5, "shortest_Å": 2.05, "mean_Å": 2.19}}, "charge_e": 0.77, "volume_Å³": 16.8, "moment_μB": 0.4, "cell's_moment_μB": 0.9, "moment's_size_in_each_method_μB": {"r²SCAN": 0.4, "PBEsol": 0.2, "RPBE": 0.3}, "atoms_near": "N 1.76 -0.26 1.02; N 0.51 -1.85 -0.98; N -0.10 1.62 1.45; N 0.20 0.73 -2.06; N -2.28 0.31 -0.65; N -0.67 -1.72 2.01; Hf 0.49 -0.08 2.74; Hf -2.05 1.91 0.78; Hf 1.79 -0.69 -2.27; Hf 1.96 -2.29 0.48; Hf -1.88 0.70 -2.74; N -2.05 -2.77 -0.57"}, "moving_most_across_the_top": "N, 2.4 Å from the guest", "at_the_end": {"neighbours": {"Hf": {"count": 6, "shortest_Å": 2.82, "mean_Å": 3.2}, "N": {"count": 3, "shortest_Å": 2.06, "mean_Å": 2.1}, "Si": {"count": 1, "shortest_Å": 2.3, "mean_Å": 2.3}}, "charge_e": -0.3, "volume_Å³": 22.2, "moment_μB": 0.0, "cell's_moment_μB": 0.7}, "jump_Å": 2.6, "neighbours_left_behind": 8, "other_atoms_that_moved_over_1_Å": [], "band": [[0.0, 0.0], [0.2, 0.3], [0.7, -0.43], [1.1, -0.08], [1.7, -1.01], [2.3, -0.38], [2.3, -0.41], [2.6, -1.12]], "other_bands'_tops_eV": ["0.30"], "moved_with_spin": false, "rise_in_the_cell's_pressure_from_start_to_top_GPa": 0.38, "estimated_change_at_a_relaxed_volume_eV": {"barrier": 0.02}}}], "run_times": ["r²SCAN relaxations and elastic bands in our DFT code, for a hop into a vacancy, 3 runs (111 atoms): 30 to 61 s each on one H200.", "searches for lower electronic states, and single points in r²SCAN, PBEsol and RPBE, in our DFT code, 11 runs (111 to 112 atoms): 1,217 to 7,016 s each on 16 vCPUs (AMD EPYC, Intel Xeon).", "a search for paths on the learned potential PET-MAD-S 1.6, 4 runs (111 atoms): 873 to 1,231 s each on 4 vCPUs (AMD EPYC).", "r²SCAN relaxations and elastic bands in our DFT code, for a hop into a vacancy, 4 runs (111 atoms): 1,576 to 8,230 s each on 16 vCPUs (AMD EPYC, Intel Xeon).", "searches for lower electronic states, and single points in r²SCAN, PBEsol and RPBE, in our DFT code, 4 runs (111 atoms): 111 to 167 s each on one H200.", "r²SCAN relaxations in our DFT code, of a guest on the host's site, 4 runs (112 atoms): 284 to 512 s each on 8 vCPUs (AMD EPYC).", "r²SCAN relaxations and elastic bands in our DFT code, for a hop into a vacancy (111 atoms): 57 s on one H100.", "r²SCAN relaxation of an element's crystal in our DFT code, 2 runs (1 to 2 atoms): 9 to 35 s each on 8 vCPUs (AMD EPYC).", "PBEsol relaxation of an element's crystal in our DFT code, 2 runs (1 to 2 atoms): 7 to 19 s each on 8 vCPUs (AMD EPYC).", "RPBE relaxation of an element's crystal in our DFT code, 2 runs (1 to 2 atoms): 7 to 25 s each on 8 vCPUs (AMD EPYC)."]}